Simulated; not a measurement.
{"formula": "MgAlF6", "space_group": "Fm-3m", "property": "relaxed structure and formation energy", "method": {"name": "r²SCAN", "program": "dft", "known_error": "On oxides and halides in our tests, it missed measured formation enthalpies by 0.07 eV per atom and volumes by 1% on average. Its competing phases and elements may have used one too. Put on one zero, their energies agreed within 0.13 meV per atom in nine of ten, but about one magnetic run in fifty ended in another state."}, "notes": ["A learned potential took the relaxation's first steps, and DFT finished it. No distortion of lower symmetry was looked for, except any that an order of spins or orbitals brings, so the crystal may be unstable against one.", "The hull is built from a list of measured and predicted phases of these elements, in the same method. Most of those were relaxed by a learned potential and then loosely by DFT, which in a few left the potential's cell as it was.", "The states at the Fermi level are averaged over about 0.1 eV.", "The formation energy is relative to hcp Mg, fcc Al and F₂ molecules.", "Our list of phases has no other structure of this formula, so none was compared.", "r²SCAN can give a metal moments that are too large, or that the real one lacks, and can choose the wrong order."], "caution": "Some of these results are doubtful; see the notes after them.", "structure": {"cell": {"a": 7.504}, "sites": [["Mg", "4a", 0, 0, 0], ["Al", "4b", 0.5, 0.5, 0.5], ["F", "24e", 0.2615, 0, 0]], "relaxed_in": "r²SCAN", "before_relaxation": {"source": "a calculated one from the Alexandria database", "space_group": "Fm-3m", "cell": {"a": 7.597}, "sites": [["Mg", "4a", 0, 0, 0], ["Al", "4b", 0.5, 0.5, 0.5], ["F", "24e", 0.2617, 0, 0]]}}, "values": {"formation_energy_eV_per_atom": -3.261, "energy_above_hull_meV_per_atom": 119, "cohesive_energy_eV_per_atom": 4.58, "band_gap_eV": 0.0, "states_at_fermi_level_per_eV_per_atom": 0.62, "unenhanced_sommerfeld_coefficient_mJ_per_K2_per_mol_of_atoms": 1.45, "density_g_per_cm3": 2.6, "volume_Å3_per_atom": 13.2, "magnetic_order": "ferromagnetic", "kind_of_order_is_decided_in_this_method": true, "net_moment_μB_per_formula_unit": 1.0, "dimensions_of_bonding": 3, "is_polar": false, "nearest_neighbours_Å": {"Al–F": 1.79, "Mg–F": 1.96}, "neighbours": {"Mg": "6 F at 1.96 Å [MgF₆ octahedron]", "Al": "6 F at 1.79 Å [AlF₆ octahedron]", "F": "1 Al at 1.79 Å and 1 Mg at 1.96 Å"}, "shortest_distances_of_other_pairs_Å": {"Mg–Al": 3.75}, "lowest_mixture_of_other_formulas": [{"formula": "AlF3", "space_group": "R-3c", "share_of_atoms": 0.5, "formation_energy_eV_per_atom": -3.87, "structure_is_from": "the Materials Project"}, {"formula": "MgF2", "space_group": "P4_2/mnm", "share_of_atoms": 0.375, "formation_energy_eV_per_atom": -3.835, "structure_is_from": "the Materials Project"}, {"formula": "F2", "space_group": "C2/c", "share_of_atoms": 0.125, "formation_energy_eV_per_atom": -0.048, "structure_is_from": "the Materials Project"}], "energy_above_that_mixture_meV_per_atom": 119}, "notes_on_the_results": {"notes": ["Through its 6 F, Mg shares corners with 6 Al. Through its 6 F, Al shares corners with 6 Mg.", "The crystal's carriers and moments are those of holes in its anions' p bands. A functional without exact exchange spreads such holes too far, and so can a hybrid on the same symmetric structure. A real crystal would probably trap them, on single anions or in bonds between two, and not be a magnetic metal."]}, "run_times": {"relaxation_and_ground_state": ["The learned potential PET-MAD, first guess at the structure, which DFT may not use (8 atoms): 10 s on 4 vCPUs (AMD EPYC).", "r²SCAN single point, 11 runs: from 4 s (8 atoms, 7×7×7 k-mesh, light settings) to 20 s (16 atoms, 216 k-points, spin-polarised, light settings) on 4 vCPUs, summing to 1.8 min.", "r²SCAN single point, 3 runs (16 atoms, 256 k-points, spin-polarised, light settings): 6 to 8 s each on 16 vCPUs, summing to 20 s.", "r²SCAN relaxation (8 atoms, 7×7×7 k-mesh, spin-polarised, 5 steps): 10 s on 4 vCPUs (AMD EPYC).", "r²SCAN single point with band energies (8 atoms, 1,024 k-points, bands at 83 k-points, spin-polarised): 9 s on 16 vCPUs (AMD EPYC).", "r²SCAN single point with band energies (8 atoms, 1,024 k-points, bands at 2 k-points, spin-polarised): 9 s on 4 vCPUs (AMD EPYC).", "Together these used 17 vCPU-minutes."]}}